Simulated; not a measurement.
{"formula": "FrTi3F9", "space_group": "C2/m", "property": "plasma frequency and Fermi velocity", "method": {"name": "r²SCAN+U (U = 1.4 eV on Ti)", "program": "The DFT code and BoltzTraP2 26.3.1", "known_error": "In our tests on 28 metals, its plasma frequencies missed the measured ones by 13% in the median and were mostly too high, most of all in the magnets Fe and FeSn, at 1.7 and 2.6 times the measured."}, "notes": ["BoltzTraP2 interpolated the bands from 788 irreducible k-points. The sums over the Fermi surface are at 300 K, without spin–orbit coupling. The plasma frequency is Drude's, unscreened. All electrons are taken to have one mean free path λ, which isn't calculated. Correlations that make electrons heavier are left out.", "These figures depend on the U, and this method can leave a real Mott insulator metallic.", "These are the figures of the magnetic order that is given, and can change much with that order.", "The remaining notes are on the crystal's structure and ground state.", "Nearly all the compounds of Fr from which the hull is built are copies of like elements' compounds, so a missing competing phase is likelier than usual.", "r²SCAN+U can choose the wrong magnetic order, or give one to a crystal that really has none.", "A U can give moments to a compound with one d electron that really has none, as it does the metal SrVO₃, and VO₂, whose ions really pair.", "With a U, an order of the d orbitals can distort a crystal far more than it really does."], "caution": "The crystal's structure or ground state is in some doubt; see the notes after the results.", "values": {"plasma_frequency_eV": 1.16, "rms_fermi_velocity_1e5_m_per_s": 1.88, "resistivity_times_mean_free_path_1e-16_ohm_m2": 71.3, "lowest_plasma_frequency_eV": 0.31, "highest_plasma_frequency_eV": 1.86, "resistivity_times_mean_free_path_along_best_axis_1e-16_ohm_m2": 29.4, "resistivity_times_mean_free_path_along_worst_axis_1e-16_ohm_m2": 948, "spin_polarisation_of_current_percent": 100}, "structure": {"cell": {"a": 7.734, "b": 13.357, "c": 3.971, "beta": 90.89}, "sites": [["Fr", "2a", 0, 0, 0], ["Ti", "2d", 0, 0.5, 0.5], ["Ti", "4f", 0.25, 0.25, 0.5], ["F", "2b", 0, 0.5, 0], ["F", "4e", 0.25, 0.25, 0], ["F", "4h", 0, 0.204, 0.5], ["F", "8j", 0.1987, 0.3985, 0.506]], "relaxed_in": "r²SCAN+U (U = 1.4 eV on Ti)", "starting_structure": "a guess, made by putting other elements into another crystal's structure, with its cell estimated from like compounds, by learned potentials and a fit to DFT's volumes"}, "ground_state": {"method": "r²SCAN+U", "program": "dft", "energy_above_hull_meV_per_atom": 0, "magnetic_order": "ferromagnetic", "kind_of_order_is_decided_in_this_method": false}, "notes_on_the_results": {"notes": ["The plasma frequency is 1.86 eV along c, 0.71 along a and 0.31 along b, with a root mean square of 1.16.", "The resistivity times λ is 29.4 × 10⁻¹⁶ Ω m² along c, 144 along a and 948 along b, with a harmonic mean of 71.3.", "The mean plasma frequency is 1.16 eV for the majority spin and 0.00 eV for the minority spin, which add in squares. In these sums the two spins have 0.23 and 0.00 states per eV and atom. With one relaxation time, the current's spin polarisation is 100%, in favour of the majority spin.", "The remaining notes are on the crystal's structure and ground state.", "The crystal's relaxation began in space group P6/mmm with 13 atoms in the primitive cell, and didn't keep that symmetry.", "The magnetic order is undecided, since the lowest states are too close to rank with confidence.", "The crystal comes out as a metal with its U, which suits insulators: a U favours moments, and an order of charges or orbitals that would open a gap can be missed."]}, "run_times": {"this_property": ["r²SCAN+U single point with band energies, 5 runs (13 atoms, 448 k-points, spin-polarised): from 79 s (bands at 320 k-points) to 3.3 min (bands at 788 k-points) on 16 vCPUs, summing to 11 min.", "BoltzTraP2, band interpolation and Boltzmann transport, 3 runs (13 atoms, 3 bands): from 2 s (109 irreducible k-points) to 3 s (788 irreducible k-points) on 4 vCPUs (AMD EPYC), summing to 7 s.", "Together these used 2.9 vCPU-hours."]}}